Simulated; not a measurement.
{"formula": "SrPbO3", "space_group": "Pnma", "property": "the band gap as a Kohn–Sham gap plus an explicit derivative discontinuity", "method": {"name": "the GLLB-SC potential, starting from the crystal as relaxed in r²SCAN", "program": "GPAW 26.7.0", "run_in": "GLLB-SC", "in_general": "Kuisma and colleagues' potential (2010) models exact exchange, and jumps when an electron is added. It runs self-consistently on the ground state's structure, in any antiferromagnetic order, without spin–orbit coupling. Against measured gaps (Tran and Blaha's list, 2017), at measured cells, ours err by 0.35 eV without bias for 29 common s–p semiconductors. They average 0.8 eV too high for 19 wide-gap insulators, and 0.9 too low for four copper(I) compounds. GPAW gives the levels and the discontinuity, and our own scripts find the band edges. Any check in JDFTx uses pseudopotentials from an atomic solver of our own, since it can't read GPAW's files."}, "structure": {"cell": {"a": 6.013, "b": 8.355, "c": 5.876}, "sites": [["Sr", "4c", 0.0491, 0.25, 0.4875], ["Pb", "4a", 0, 0, 0], ["O", "4c", 0.4639, 0.25, 0.597], ["O", "8d", 0.2045, 0.5511, 0.7016]], "relaxed_in": "r²SCAN", "starting_structure": "a measured one from the Crystallography Open Database"}, "values": {"band_gap_in_GLLB-SC_in_eV": 1.48, "excess_of_the_least_direct_gap_over_the_band_gap_in_GLLB-SC_in_eV": 0}, "notes_on_the_results": {"notes": ["Band gap in GLLB-SC, by GPAW, on the structure that r²SCAN gave: 1.48 eV, direct, at Γ.", "The Kohn–Sham levels lie 0.98 eV apart, and the derivative discontinuity raises the empty ones by 0.50 eV.", "Band gap in r²SCAN itself, by our DFT code in the ground state: 1.00 eV, direct, at Γ."]}, "run_times": {"this_calculation": ["GPAW, GLLB-SC ground state and band-edge search (20 atoms, 36 k-points): 12 min on 16 vCPUs (AMD EPYC)."]}}